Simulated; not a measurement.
{"formula": "Ti2NiZn", "space_group": "Pmma", "property": "electric field gradients and quadrupole couplings", "method": {"name": "r²SCAN", "program": "our DFT code", "known_error": "In our tests on 74 crystals, none a known magnet or with a U, 83 quadrupole couplings lay typically 10% from the measured ones, but small ones can be far off, and in four salts with nearly degenerate d orbitals Fe's Mössbauer splittings were mostly 1.6 to 3 times too large."}, "notes": ["The gradients are for atoms at rest. Vzz is the tensor's principal value of largest size. A coupling is the size of eQVzz/h, for the isotope's tabulated quadrupole moment Q (Stone, IAEA, INDC(NDS)-0833, 2021).", "The gradient at Ni is less sure than the known error says. In our repeats of gradients over 0.3 × 10²¹ V/m² that passed our other checks, our DFT code's and VASP's sizes differed by over a quarter at 17 of 48 sites of Ni and 12 of 44 of Ir, against 4% of all others.", "The gradients are those of the magnetic state, whose order, uneven filling of the orbitals or slight distortion can give a site a gradient or an asymmetry that the structure's symmetry forbids. Where it makes a site's atoms differ, the largest is given. An NQR line leaves out the hyperfine field of that order, which would split it.", "The remaining notes are on the crystal's structure and ground state.", "r²SCAN can give a metal moments that are too large, or that the real one lacks, and can choose the wrong order."], "caution": "Some of these results are doubtful; see the notes after them.", "structure": {"cell": {"a": 6.121, "b": 3.001, "c": 6.286}, "sites": [["Ti", "4i", 0.0162, 0, 0.2326], ["Ni", "2f", 0.25, 0.5, 0.9674], ["Zn", "2f", 0.25, 0.5, 0.5221]], "relaxed_in": "r²SCAN", "starting_structure": "a calculated one from the Alexandria database"}, "values": {"sites": {"Ti": {"Vzz_1e21_V_per_m2": 0.49, "asymmetry": 0.29, "isotope": "49Ti", "quadrupole_coupling_size_MHz": 2.91, "highest_NQR_line_MHz": 0.619}, "Ni": {"Vzz_1e21_V_per_m2": -1.37, "asymmetry": 0.18, "isotope": "61Ni", "quadrupole_coupling_size_MHz": 5.36, "highest_NQR_line_MHz": 2.69}, "Zn": {"Vzz_1e21_V_per_m2": -1.14, "asymmetry": 0.26, "Vzz_axis": "along c (towards a neighbouring Ni)", "isotope": "67Zn", "quadrupole_coupling_size_MHz": 3.35, "highest_NQR_line_MHz": 0.992}}}, "ground_state": {"method": "r²SCAN", "program": "our DFT code", "energy_above_hull_meV_per_atom": 41, "magnetic_order": "antiferromagnetic"}, "notes_on_the_results": {"notes": ["At Ti and Ni, a coarser mesh of k-points may change the gradient by up to a quarter, or by 0.04 × 10²¹ V/m² where it is small."]}, "run_times": {"this_property": ["Our DFT code, r²SCAN single point with electric field gradients, 2 runs (16 atoms, spin-polarised): 38 s (390 k-points) and 62 s (840 k-points) on 16 vCPUs (Intel Xeon)."]}}